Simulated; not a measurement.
{"formula": "TbIrSi", "space_group": "Pnma", "property": "plasma frequency and Fermi velocity", "method": {"name": "r²SCAN", "program": "Our DFT code and BoltzTraP2 26.3.1", "known_error": "In our tests on 28 metals, its plasma frequencies missed the measured ones by 13% in the median and were mostly too high, most of all in the magnets Fe and FeSn, at 1.7 and 2.6 times the measured."}, "notes": ["BoltzTraP2 interpolated the bands from 425 irreducible k-points. The sums over the Fermi surface are at 300 K, without spin–orbit coupling. The plasma frequency is Drude's, unscreened. All electrons are taken to have one mean free path λ, which isn't calculated. Correlations that make electrons heavier are left out.", "The remaining notes are on the crystal's structure and ground state.", "Tb is calculated as trivalent, with its 4f electrons held in the core, so their moment and levels are left out. Its PAW file is pslibrary's, regenerated with an added f projector that was set by agreement with VASP.", "The ground state's values with spin–orbit coupling are our DFT code's without it, plus the changes that VASP finds in r²SCAN, since our DFT code can't add it with our PAW files that hold 4f electrons in the core."], "values": {"plasma_frequency_eV": 2.81, "rms_fermi_velocity_1e5_m_per_s": 3.95, "resistivity_times_mean_free_path_1e-16_ohm_m2": 25.9, "lowest_plasma_frequency_eV": 2.43, "highest_plasma_frequency_eV": 3.21, "resistivity_times_mean_free_path_along_best_axis_1e-16_ohm_m2": 19.5, "resistivity_times_mean_free_path_along_worst_axis_1e-16_ohm_m2": 31.6}, "structure": {"cell": {"a": 6.906, "b": 4.248, "c": 7.348}, "sites": [["Tb", "4c", 0.0031, 0.25, 0.1858], ["Ir", "4c", 0.3459, 0.25, 0.9317], ["Si", "4c", 0.1988, 0.25, 0.6088]], "relaxed_in": "r²SCAN", "starting_structure": "a calculated one from the Materials Project"}, "ground_state": {"method": "r²SCAN", "program": "our DFT code", "energy_above_hull_meV_per_atom": 0, "magnetic_order_without_4f_moments": "none"}, "notes_on_the_results": {"notes": ["The plasma frequency is 3.21 eV along b, 2.75 along c and 2.43 along a, with a root mean square of 2.81. On their own k-mesh, these sums have 0.35 states per eV and atom at the Fermi level.", "The resistivity times λ is 19.5 × 10⁻¹⁶ Ω m² along b, 30.3 along c and 31.6 along a, with a harmonic mean of 25.9."]}, "run_times": {"this_property": ["Our DFT code, r²SCAN single point with band energies, 5 runs (12 atoms, 224 k-points): from 9 s (bands at 168 k-points) to 22 s (bands at 320 k-points) on 16 vCPUs (AMD EPYC), summing to 80 s.", "BoltzTraP2, band interpolation and Boltzmann transport, 3 runs (12 atoms): from 3 s (7 bands, 72 irreducible k-points) to 5 s (6 bands, 425 irreducible k-points) on 4 vCPUs (AMD EPYC), summing to 12 s.", "Together these used 22 vCPU-minutes."]}}